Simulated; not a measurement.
{"formula": "Ca3Cr3(AsO4)4", "space_group": "P2_1/c", "property": "magnetic ground state among collinear orders", "method": {"name": "r²SCAN+U (U = 1 eV on Cr)", "program": "dft", "known_error": "On oxides and halides with a U in our tests, it told rightly whether a magnet has a net moment or is an antiferromagnet in 158 of 184, missed measured ordered moments by 0.3 μB on average, and gave an order to 10 of 11 that really have none. Its competing phases and elements may have used any of our builds. Put on one zero, their energies agreed within 0.13 meV per atom in nine of ten, but about one magnetic run in fifty ended in another state."}, "notes": ["The moments are spins alone, and a site's is that within a sphere whose radius is about 0.4 of its atom's shortest bond.", "A label such as Cr1 counts that element's sites, in the structure's order.", "In our tests on oxides, the gap in r²SCAN with a U missed measured ones by 0.5 eV on average, and was about as often too wide as too narrow."], "caution": "Some of these results are doubtful; see the notes after them.", "structure": {"cell": {"a": 9.178, "b": 5.094, "c": 17.047, "beta": 116.78}, "sites": [["Ca", "2a", 0, 0, 0], ["Ca", "4e", 0.3028, 0.0336, 0.2677], ["Cr", "2d", 0.5, 0, 0.5], ["Cr", "4e", 0.2105, 0.5286, 0.3812], ["As", "4e", 0.0428, 0.5181, 0.158], ["As", "4e", 0.4344, 0.5094, 0.5982], ["O", "4e", 0.0394, 0.6515, 0.6432], ["O", "4e", 0.0999, 0.1488, 0.593], ["O", "4e", 0.1405, 0.5792, 0.8494], ["O", "4e", 0.1918, 0.0417, 0.7621], ["O", "4e", 0.2554, 0.5606, 0.5085], ["O", "4e", 0.4226, 0.1956, 0.9176], ["O", "4e", 0.4352, 0.6167, 0.6898], ["O", "4e", 0.4988, 0.6958, 0.896]], "relaxed_in": "r²SCAN+U (U = 1 eV on Cr)", "starting_structure": "a calculated one from the Materials Project"}, "values": {"magnetic_order": "antiferromagnetic", "kind_of_order_is_decided_in_this_method": false, "net_moment_μB_per_formula_unit": 0.0, "site_moments_μB": {"Cr1": [3.04, -3.04], "Cr2": [3.06, -3.06]}, "list_of_orders": [{"order": "spins opposed in all of the Cr1–Cr2 pairs at 3.51 Å, all at 3.69 Å, 2/3 of the Cr2–Cr2 pairs at 5.07 Å, none at 5.11 Å and all at 6.72 Å", "energy_meV_per_magnetic_atom": -11.8}, {"order": "the ground state's order (spins opposed in all of the Cr1–Cr2 pairs at 3.51 Å, all at 3.69 Å, 2/3 of the Cr2–Cr2 pairs at 5.07 Å, none at 5.11 Å and none at 6.72 Å)", "energy_meV_per_magnetic_atom": -11.8}, {"order": "spins opposed in all of the Cr1–Cr2 pairs at 3.51 Å, all at 3.69 Å, none of the Cr2–Cr2 pairs at 5.07 Å, none at 5.11 Å and all at 6.72 Å", "energy_meV_per_magnetic_atom": -11.5}, {"order": "parallel spins", "energy_meV_per_magnetic_atom": 0}]}, "ground_state": {"method": "r²SCAN+U", "program": "dft", "energy_above_hull_meV_per_atom": 142}, "notes_on_the_results": {"notes": ["By their coarse meshes of k-points, the list's energies can be several meV off.", "The magnetic order is undecided, since the lowest states are too close to rank with confidence. One of them has a net moment of 4.0 μB per formula unit, and the values are for another. Spins are opposed in all of the Cr1–Cr2 pairs at 3.48 Å and in all at 3.68 Å. The spins form alternating (010) layers, 2.5 Å apart.", "This is the lowest state found from 21 collinear starts. The list's distances and energies, per Cr, are from rougher runs with fewer k-points, on the structure relaxed from parallel spins. With the two compared states relaxed and with the full k-points, this state lies 13.1 meV per Cr below parallel spins. The gap depends on the order: in r²SCAN+U and on the same k-points, another state, with a net moment of 4.0 μB per formula unit, has a gap that is 0.09 eV narrower. The list leaves out further states, from −11.4 up.", "The electrons with a U may settle in several states, and this is the lowest that a search found in this cell."]}}